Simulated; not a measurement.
{"formula": "FeZrSbO6", "space_group": "P312", "property": "Bader charges", "method": {"name": "r²SCAN+U (U = 2.5 eV on Fe), with Bader's analysis of the density", "program": "our DFT code", "known_error": "In our tests on over 100 crystals, our DFT code's and VASP's mean charges of an element differed by 0.01 e in the median, and by about 0.3 e at most, in perchlorates, where our DFT code's match a calculation with all the electrons."}, "notes": ["A Bader charge is not an oxidation state: in a salt it's usually smaller, and in an alloy it also counts how the atoms share the space.", "Our own script averages the atoms' charges, and gives any maximum of the density on a bond between two like atoms of a non-metal or metalloid to those atoms.", "The values leave out spin–orbit coupling.", "The remaining notes are on the crystal's structure and ground state.", "In our tests on oxides, the gap in r²SCAN with a U missed measured ones by 0.5 eV on average, and was about as often too wide as too narrow.", "r²SCAN+U can choose the wrong magnetic order, or give one to a crystal that really has none."], "values": {"mean_charges_e": {"Fe": 1.95, "Zr": 2.76, "Sb": 3.08, "O": -1.3}, "mean_basin_volumes_Å3": {"Fe": 7.5, "Zr": 10.4, "Sb": 8.7, "O": 12.9}}, "structure": {"cell": {"a": 5.119, "c": 4.589}, "sites": [["Fe", "1a", 0, 0, 0], ["Zr", "1d", "1/3", "2/3", 0.5], ["Sb", "1e", "2/3", "1/3", 0], ["O", "6l", 0.3395, 0.011, 0.2357]], "relaxed_in": "r²SCAN+U (U = 2.5 eV on Fe)", "starting_structure": "a calculated one, made by putting other elements into a structure from the Materials Project or the Crystallography Open Database and relaxing it with the learned potential PET-OMat"}, "ground_state": {"method": "r²SCAN+U", "program": "our DFT code", "energy_above_hull_meV_per_atom": 53, "magnetic_order": "antiferromagnetic"}, "run_times": {"this_property": ["Our DFT code, r²SCAN+U single point with Bader charges (18 atoms, 256 k-points, spin-polarised): 19 s on 16 vCPUs (AMD EPYC)."]}}